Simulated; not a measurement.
{"formula": "VRh3Ga2", "space_group": "P4/mmm", "property": "magnetocrystalline anisotropy and orbital moments", "method": {"name": "r²SCAN with spin–orbit coupling, in the projected form, by second variation, summed by tetrahedra", "program": "dft", "known_error": "On 20 ferromagnetic metals in our tests, given their measured structures and orders, it had the measured easy direction for 16 and the anisotropy constant within a factor of two for 10, but another order can reverse its sign. r²SCAN has no unique form for spins that can tilt. On 60 random magnets with small cells, in the DFT code but with smearing, older PAW data and coarser k-meshes, the spin–orbit part in its multicollinear form, which we trust less, differed from the projected form's by a median of 21%, and had the other sign for 6. In the projected form, second variation came within 10% of self-consistent runs for 56 of the 58 of those that had both."}, "notes": ["In the calculated order, spins are opposed in half of the V–V pairs at 2.87 Å and in half at 4.06 Å. The real crystal's pattern can be another.", "The anisotropy is for 0 K, and includes the dipolar energy. We haven't tested the orbital moments against measurements.", "The remaining notes are on the crystal's structure and ground state.", "A non-collinear magnetic order, of which none was calculated, may be lower.", "r²SCAN can give a metal moments that are too large, or that the real one lacks, and can choose the wrong order."], "caution": "Some of these results are doubtful; see the notes after them.", "structure": {"cell": {"a": 2.871, "c": 9.874}, "sites": [["V", "1a", 0, 0, 0], ["Rh", "1d", 0.5, 0.5, 0.5], ["Rh", "2h", 0.5, 0.5, 0.1756], ["Ga", "2g", 0, 0, 0.3368]], "relaxed_in": "r²SCAN", "starting_structure": "a calculated one from the Alexandria database"}, "values": {"anisotropy_constant_MJ_per_m3": 0.027, "anisotropy_energy_meV_per_magnetic_atom": 0.014, "easy_axis": "[110]", "hard_axis": "c", "direction_is_clear_of_the_k_point_error": true, "orbital_moments_μB": {"spins along [110]": {"V": -0.003}, "spins along [1 −1 0]": {"V": -0.001}}}, "ground_state": {"method": "r²SCAN", "program": "dft", "energy_above_hull_meV_per_atom": 27, "magnetic_order": "antiferromagnetic"}, "notes_on_the_results": {"notes": ["Spin–orbit coupling is added to the collinear state by second variation. In r²SCAN the spin moments within atomic spheres are V ±1.09 μB.", "The easiest direction is [110]. Spins along [1 −1 0] cost 0.0136 meV per magnetic atom more, and along c, the hardest, 0.0274. The barrier between the first two is K = 0.0267 MJ/m³, to within about 0.0114 from the k-points and how they are summed. The order has less symmetry than the crystal, and this is for the domain whose spins are reversed by the shortest step along [1 −1 0] and kept by that along [110].", "In meV per magnetic atom, the energy along [1 −1 0] less that along [110] is made of −0.0055 from spin–orbit coupling in second variation with smearing, +0.0116 from removing the smearing and +0.0074 from the dipolar fields between the atoms (without a sample's shape). Half the change in each element's spin–orbit energy is V +0.0252, Rh −0.0299, Ga −0.0003. That splits what two elements cause together equally between them, and would add up to the first part if second order were exact. The shares leave out what removing the smearing adds, so they are at best a rough guide to which element causes the anisotropy.", "Orbital moments are means over a site's atoms, projected on orthogonalised (Löwdin) atomic orbitals, in second variation, and positive where parallel to the atom's spin.", "The elements' parts nearly cancel, so second variation may be far off a self-consistent result.", "The dipolar part is summed over the spin density of the run without spin–orbit coupling. It leaves out each atom's field on itself, taking an atom to be all the points that lie nearest to it. With touching spheres as the atoms, it would be +0.0075 meV per magnetic atom, in place of +0.0074.", "In its projected form, r²SCAN sees the spin density only along the direction that is being tested, so a tilt of the spins away from that direction has no exchange field.", "The finest k-mesh has 1,200 points. The directions' energies are summed on it by tetrahedra, which have no smearing but converge more slowly with the k-mesh. The density, the spin and orbital moments and the elements' shares have a Gaussian smearing of 0.1 eV. The PAW data and the cutoff, of 495 eV, are the defaults of the DFT code.", "The remaining notes are on the crystal's structure and ground state.", "In its magnetic order, a distortion shifts atoms by up to 0.05 Å, which is averaged out in the structure that is given."]}, "run_times": {"this_property": ["r²SCAN single point (24 atoms, 150 k-points, spin-polarised): 33 s on 16 vCPUs (Intel Xeon).", "NumPy and SciPy, dipolar sum over the spin density: 9 s on 16 vCPUs (Intel Xeon).", "r²SCAN single point with force-theorem magnetic anisotropy, continued from the converged state (24 atoms, 150 k-points, 1,200-point k-mesh for the non-self-consistent bands, spin-polarised): 5.6 min on 16 vCPUs (Intel Xeon).", "Together these used 1.7 vCPU-hours."]}}